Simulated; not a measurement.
{"formula": "Ti2ON2", "space_group": "P1", "property": "effective masses", "method": {"name": "r²SCAN without spin–orbit coupling or phonons, as the bare bands' conductivity masses, averaged over each edge's carriers at 300 K", "program": "The DFT code and BoltzTraP2 26.3.1", "known_error": "In our tests against HSE06 with spin–orbit coupling, r²SCAN's mean masses were 8% off for the electrons of 12 semiconductors and 13% off for the holes of nine, which were mostly too light."}, "notes": ["A carrier's mass is the harmonic mean over directions.", "The distance to the next band is the least at one k-point, among the states within 0.1 eV of the edge.", "Coordinates of k are in the reciprocal axes of the conventional cell.", "The remaining notes are on the crystal's structure and ground state.", "The gap in r²SCAN is typically 20 to 30% too narrow, by our tests."], "caution": "The crystal's structure or ground state is in some doubt; see the notes after the results.", "values": {"electron_mass_mₑ": 1.0, "electron_masses_by_direction_mₑ": {"at 10° from the normal to the bc plane": 0.9, "at 10° from [011]": 0.96, "at 3° from [01−1]": 1.2}, "electron_density_of_states_mass_mₑ": 1.0, "effective_density_of_conduction_states_at_300_K_per_cm3": 2.6e+19, "conduction_bottom_at": "Γ", "distance_to_the_next_conduction_band_eV": 0.61, "hole_mass_mₑ": 1.7, "hole_masses_by_direction_mₑ": {"along [011]": 0.83, "at 10° from [101]": 2.7, "at 10° from [110]": 5.7}, "hole_density_of_states_mass_mₑ": 3.6, "effective_density_of_valence_states_at_300_K_per_cm3": 1.7e+20, "valence_top_at": "near k = (0.1, 0.15, −0.14)", "distance_to_the_next_valence_band_eV": 0.02}, "structure": {"cell": {"a": 8.163, "b": 8.16, "c": 8.164, "alpha": 109.48, "beta": 109.38, "gamma": 109.48}, "sites": [["Ti", "1a", 0, 0, 0], ["Ti", "1a", 0.0029, 0.5014, 0.4905], ["Ti", "1a", 0.0458, 0.8, 0.3292], ["Ti", "1a", 0.2162, 0.749, 0.0473], ["Ti", "1a", 0.2501, 0.5346, 0.2807], ["Ti", "1a", 0.2568, 0.0363, 0.7674], ["Ti", "1a", 0.289, 0.3364, 0.5286], ["Ti", "1a", 0.4625, 0.2825, 0.2281], ["Ti", "1a", 0.5016, 0.5753, 0.0639], ["Ti", "1a", 0.5055, 0.0802, 0.5754], ["Ti", "1a", 0.5449, 0.7891, 0.8224], ["Ti", "1a", 0.7057, 0.2402, 0.0259], ["Ti", "1a", 0.7513, 0.5372, 0.7935], ["Ti", "1a", 0.7653, 0.0527, 0.2964], ["Ti", "1a", 0.7907, 0.8293, 0.5219], ["Ti", "1a", 0.9626, 0.2914, 0.7444], ["O", "1a", 0.0227, 0.0837, 0.7922], ["O", "1a", 0.2661, -0.0004, 0.0188], ["O", "1a", 0.4721, 0.8138, 0.0403], ["O", "1a", 0.5289, 0.3085, 0.5094], ["O", "1a", 0.5287, 0.5813, 0.3365], ["O", "1a", 0.7401, 0.7625, 0.7272], ["O", "1a", 0.9803, 0.4957, 0.2324], ["O", "1a", 0.9812, 0.5431, 0.7361], ["N", "1a", 0.0183, 0.7648, 0.5567], ["N", "1a", 0.028, 0.2658, 0.518], ["N", "1a", 0.2068, 0.2648, 0.2406], ["N", "1a", 0.213, 0.4903, 0.0058], ["N", "1a", 0.2429, 0.0795, 0.5471], ["N", "1a", 0.2921, 0.5911, 0.5544], ["N", "1a", 0.3017, 0.8137, 0.3179], ["N", "1a", 0.4776, 0.9911, 0.7707], ["N", "1a", 0.483, 0.3134, 0.0091], ["N", "1a", 0.5215, 0.5344, 0.8228], ["N", "1a", 0.7058, 0.0287, 0.5096], ["N", "1a", 0.7123, 0.2758, 0.2925], ["N", "1a", 0.7642, 0.3199, 0.8344], ["N", "1a", 0.7863, 0.7991, 0.2686], ["N", "1a", 0.7993, 0.045, 0.052], ["N", "1a", 0.9778, 0.7759, 0.0514]], "relaxed_in": "r²SCAN", "starting_structure": "a calculated one from the Materials Project"}, "ground_state": {"method": "r²SCAN", "program": "dft", "energy_above_hull_meV_per_atom": 66, "magnetic_order": "none"}, "notes_on_the_results": {"notes": ["The valence band comes within 0.02 eV of its top at Γ too.", "The remaining notes are on the crystal's structure and ground state.", "Another structure of this formula, one from the Materials Project in space group P1 too but with its atoms arranged differently, lies 7 meV per atom below the crystal."]}, "run_times": {"this_property": ["r²SCAN single point with band energies, 7 runs (40 atoms, 3×3×3 k-mesh): from 23 s (bands at 1 k-point) to 4.6 min (bands at 320 k-points) on 16 vCPUs (Intel Xeon), summing to 16 min.", "BoltzTraP2, band interpolation and Boltzmann transport (40 atoms, 6 bands, 616 irreducible k-points): 28 s on 4 vCPUs (Intel Xeon).", "Together these used 4.2 vCPU-hours."]}}